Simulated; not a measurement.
{"material": "amorphous SiO₂/largely crystalline HfO₂ with an oxide layer of 75% Ba and 25% Nb", "family": "dipole layers between amorphous silica and largely crystalline hafnia", "design": {"dopant": "Nb", "codopant": "Ba", "share": 75}, "added_cations_1e14_per_cm2": {"Ba": 5.44, "Nb": 1.81}, "method": "Learned potentials made this structure. NEP89 quenched the two films, and PET-MAD relaxed them, and then, with every mass set to 25 u, melted the middle of the stack at 5000 K, held it at 3200 K for 4.5 ps, cooled it to 1400 K in 9 ps and then to 100 K, and relaxed it. r²SCAN at 500 eV (PAW, Γ point, dipole correction) then relaxed it for up to 12 steps, towards 0.12 eV/Å. Atoms tagged 0 stayed where the potentials put them, and those tagged 2 moved as one body. The undoped stacks' and crystalline oxides' values were calculated beforehand in the DFT code, with the same PAW files. A threshold shift is the vacuum step of a blank, which is the same stack with a layer of HfO₂, less this stack's.", "check_against_measurements": "This method missed its check: for six elements, differences between mean shifts were 0.32 V off, where 0.25 was allowed and predicting no change gives 0.44. That supports a large change's direction, and not its size. The other quantities are unchecked. No measured shift was compared for Ba. No measured shift was compared for Nb.", "limits": "There is no silicon channel, gate metal or fixed charge, and the layer was put at the interface by hand. The potentials have no explicit long-range electrostatics. PET-MAD's energies favour large dipoles more than r²SCAN's do, so it probably exaggerates differences between layers. The slab's free faces can set its gap. The melt's height is fixed by an assumed volume for each oxide, which the added thickness mostly repeats.", "note": "This is one small glass. Its step scatters from glass to glass by 0.6 to 1.2 V, depending on the layer, so only the mean of many is a prediction. A state's shares are as the DFT code divides it among the atoms, and another division would give other shares.", "zero_of_the_shifts": "The blank only adds HfO₂ to HfO₂, which should shift nothing, yet its vacuum step lies 0.26 ± 0.05 V from that of the stack with no layer, for an unknown cause. So the zero of these shifts is unsure by about that much, and those from the blank were mostly more negative than the measured ones.", "threshold_shift_of_all_cells_V": {"mean": -1.18, "standard_error": 0.075, "cells": 127, "mean_from_the_stack_with_no_layer": -0.92}, "r2SCAN": {"vacuum_step_hafnia_less_silica_eV": -0.981, "slab_gap_eV": 3.745, "highest_filled_state_shares": {"Si": 0.03, "O": 0.95, "Hf": 0.0, "Nb": 0.0, "Ba": 0.01}, "lowest_empty_state_shares": {"Si": 0.01, "O": 0.33, "Hf": 0.1, "Nb": 0.54, "Ba": 0.01}, "threshold_shift_V": -0.424, "largest_force_left_eV_per_angstrom": 0.237, "dopants": {"Ba": {"effective_coordination_number": 5.42, "oxygen_bond_angstrom": 2.705, "share_of_its_oxygens_on_Si": 0.54, "share_of_its_oxygens_on_Hf": 0.43}, "Nb": {"effective_coordination_number": 4.29, "oxygen_bond_angstrom": 1.889, "share_of_its_oxygens_on_Si": 0.22, "share_of_its_oxygens_on_Hf": 0.44}}, "Si_O_Si_bridges": 42, "oxygens_on_one_Si": 12, "O_O_bonds": 0}, "structure_from_the_learned_potentials": {"cell_angstrom": [10.5, 10.5, 30.0], "elements": "Si O Si O O Si Si O Si O O O O Si O Si O O O O Si O Si O O Si Si Si O O O O Si O O Si O O O Si O O O Si O Si O O O O O O O Si Si O O O O O O O Si Si Si O Si O O Si O O O Hf O O O Hf Hf O Hf O O O O O O O O O O Hf O O O Hf O O O Hf O O O O O Hf O O O Hf O Hf O Hf Hf O Hf O O O O O Hf Hf O Hf Hf O O O Hf O Hf Hf O O Hf O O O Hf O Hf Hf O O Nb Ba O O O Ba Ba Nb O Ba O O O O Ba O Ba", "tags": "0000110001101111111110100001111010101101010011010100110011100000000011001221112122121221222111111121221122212212212212111222111122122112212221111111111111111111111", "positions_angstrom": [[4.75, 7.036, 8.831], [2.42, 5.132, 6.085], [0.911, 1.338, 6.35], [9.968, 1.146, 5.581], [6.513, 2.598, 12.34], [7.264, 5.535, 9.492], [4.015, 5.354, 6.462], [6.361, 6.863, 9.041], [9.177, 10.267, 6.014], [0.074, 8.7, 10.087], [0.137, 10.142, 12.352], [8.077, 5.046, 8.183], [1.791, 4.878, 13.104], [3.431, 0.534, 10.878], [6.443, 4.269, 10.135], [2.499, 4.129, 19.251], [2.732, 4.919, 10.639], [0.359, 4.422, 15.238], [4.472, 0.77, 9.604], [2.44, 8.264, 9.494], [1.511, 4.746, 9.564], [4.184, 5.686, 8.071], [3.23, 8.1, 10.889], [8.884, 2.545, 8.295], [4.571, 6.675, 5.674], [6.017, 2.934, 6.437], [1.333, 4.062, 6.678], [6.992, 2.884, 10.874], [2.434, 7.206, 11.994], [6.527, 6.896, 13.025], [7.764, 9.762, 14.305], [9.097, 10.41, 7.654], [9.422, 4.474, 11.178], [2.568, 8.235, 5.693], [3.517, 1.452, 12.153], [8.727, 3.839, 7.322], [7.09, 8.158, 16.849], [6.934, 1.503, 9.972], [7.56, 3.459, 6.233], [0.362, 5.222, 13.808], [10.188, 4.301, 6.685], [5.57, 5.794, 15.328], [1.618, 2.688, 5.844], [0.97, 7.788, 9.046], [0.887, 6.196, 9.173], [0.412, 10.223, 10.784], [4.386, 8.223, 7.77], [8.607, 3.106, 11.048], [6.209, 0.022, 7.689], [9.798, 0.704, 10.073], [0.701, 8.116, 7.511], [10.209, 9.089, 5.493], [0.281, 4.113, 10.395], [2.846, 5.609, 12.129], [6.171, 10.5, 6.059], [0.667, 1.459, 7.949], [8.522, 5.753, 10.606], [4.281, 5.477, 12.866], [4.438, 7.174, 10.397], [5.818, 1.536, 5.598], [7.659, 10.104, 5.483], [1.819, 3.884, 8.2], [4.148, 8.184, 6.148], [5.887, 1.155, 8.799], [1.2, 8.951, 6.207], [4.926, 4.071, 6.045], [9.696, 1.158, 8.539], [5.078, 9.391, 5.558], [9.702, 4.644, 12.773], [5.245, 6.497, 13.842], [1.77, 10.483, 6.219], [5.759, 2.565, 8.008], [6.513, 9.651, 18.977], [4.141, 2.539, 24.092], [0.141, 9.543, 22.504], [6.526, 7.754, 20.785], [5.049, 9.598, 15.998], [2.543, 7.802, 19.149], [6.807, 7.789, 22.989], [9.131, 7.836, 20.538], [4.144, 6.038, 24.091], [2.998, 0.79, 24.514], [10.217, 1.81, 15.816], [5.44, 7.788, 24.462], [3.991, 7.767, 20.567], [0.143, 6.041, 22.504], [5.391, 9.542, 22.506], [3.489, 5.372, 19.564], [0.188, 4.289, 24.459], [7.917, 2.539, 22.701], [7.919, 6.04, 22.699], [5.106, 7.562, 16.418], [1.479, 1.39, 17.666], [3.447, 2.756, 19.317], [1.783, 4.046, 17.781], [5.13, 9.529, 20.412], [3.366, 7.379, 17.367], [9.163, 9.544, 18.678], [8.247, 4.29, 24.512], [10.263, 0.222, 17.213], [5.388, 2.541, 22.505], [2.999, 7.79, 24.513], [6.445, 2.234, 18.782], [1.196, 9.525, 18.841], [0.138, 2.538, 22.501], [9.393, 2.538, 24.088], [2.997, 4.29, 24.517], [6.549, 0.814, 20.899], [5.439, 4.288, 24.461], [9.395, 9.539, 24.092], [8.125, 0.462, 17.019], [9.392, 6.038, 24.089], [0.191, 0.791, 24.461], [5.278, 2.414, 20.384], [1.556, 4.29, 22.988], [2.669, 9.54, 22.702], [10.186, 2.566, 20.412], [5.391, 6.039, 22.504], [4.047, 0.773, 20.712], [1.062, 6.417, 18.875], [9.26, 4.299, 20.42], [8.249, 0.792, 24.516], [4.143, 9.54, 24.091], [6.806, 0.79, 22.99], [1.385, 3.982, 20.482], [10.164, 6.135, 20.237], [7.815, 0.747, 19.146], [6.086, 4.289, 20.748], [2.666, 2.54, 22.703], [2.67, 6.039, 22.702], [2.572, 0.694, 19.264], [5.439, 0.791, 24.463], [1.556, 0.789, 22.987], [5.23, 6.121, 20.351], [2.493, 2.311, 15.245], [7.918, 9.54, 22.708], [1.558, 7.79, 22.988], [1.25, 0.878, 20.761], [8.249, 7.787, 24.515], [0.19, 7.791, 24.46], [6.805, 4.29, 22.988], [6.053, 6.448, 18.54], [10.343, 9.468, 20.429], [7.619, 7.853, 18.834], [6.458, 1.513, 15.17], [9.175, 0.738, 20.73], [6.802, 10.313, 15.761], [8.742, 1.566, 13.475], [4.286, 7.688, 14.449], [1.877, 0.31, 10.348], [0.459, 9.5, 15.941], [8.7, 7.937, 12.649], [4.648, 2.94, 13.891], [1.194, 2.888, 16.28], [3.715, 9.616, 18.891], [0.177, 7.051, 16.58], [8.917, 6.305, 18.498], [1.237, 7.892, 20.912], [9.434, 2.078, 18.611], [0.075, 6.76, 14.036], [2.48, 9.758, 14.177], [3.714, 9.485, 11.512], [7.562, 4.252, 17.767]]}, "structure_after_r2SCAN": {"cell_angstrom": [10.5, 10.5, 30.0], "elements": "Si O Si O O Si Si O Si O O O O Si O Si O O O O Si O Si O O Si Si Si O O O O Si O O Si O O O Si O O O Si O Si O O O O O O O Si Si O O O O O O O Si Si Si O Si O O Si O O O Hf O O O Hf Hf O Hf O O O O O O O O O O Hf O O O Hf O O O Hf O O O O O Hf O O O Hf O Hf O Hf Hf O Hf O O O O O Hf Hf O Hf Hf O O O Hf O Hf Hf O O Hf O O O Hf O Hf Hf O O Nb Ba O O O Ba Ba Nb O Ba O O O O Ba O Ba", "tags": "0000110001101111111110100001111010101101010011010100110011100000000011001221112122121221222111111121221122212212212212111222111122122112212221111111111111111111111", "positions_angstrom": [[4.75, 7.036, 8.831], [2.42, 5.132, 6.085], [0.911, 1.338, 6.35], [9.968, 1.146, 5.581], [6.304, 2.681, 12.329], [7.226, 5.531, 9.451], [4.015, 5.354, 6.462], [6.361, 6.863, 9.041], [9.177, 10.267, 6.014], [0.023, 8.667, 10.048], [0.05, 10.039, 12.311], [8.077, 5.046, 8.183], [1.742, 5.017, 13.19], [3.342, 0.554, 10.734], [6.371, 4.3, 10.084], [1.742, 4.333, 19.087], [2.638, 4.912, 10.664], [-0.088, 4.705, 15.116], [4.444, 0.7, 9.495], [2.442, 8.229, 9.504], [1.451, 4.735, 9.558], [4.184, 5.686, 8.071], [3.246, 8.141, 10.9], [8.884, 2.545, 8.295], [4.571, 6.675, 5.674], [6.017, 2.934, 6.437], [1.333, 4.062, 6.678], [6.872, 2.953, 10.902], [2.47, 7.217, 11.993], [6.653, 6.491, 13.314], [7.44, 9.498, 14.156], [9.097, 10.41, 7.654], [9.36, 4.541, 11.122], [2.568, 8.235, 5.693], [3.353, 1.69, 11.796], [8.727, 3.839, 7.322], [6.661, 8.173, 16.678], [6.879, 1.544, 10.012], [7.56, 3.459, 6.233], [0.282, 5.491, 13.746], [10.188, 4.301, 6.685], [5.261, 5.582, 15.458], [1.618, 2.688, 5.844], [0.97, 7.788, 9.046], [0.858, 6.195, 9.163], [0.346, 10.176, 10.755], [4.386, 8.223, 7.77], [8.489, 3.199, 11.152], [6.209, 0.022, 7.689], [9.741, 0.693, 10.074], [0.701, 8.116, 7.511], [10.209, 9.089, 5.493], [0.171, 4.085, 10.302], [2.823, 5.605, 12.14], [6.171, 10.5, 6.059], [0.667, 1.459, 7.949], [8.459, 5.802, 10.529], [4.274, 5.346, 12.798], [4.475, 7.239, 10.404], [5.818, 1.536, 5.598], [7.659, 10.104, 5.483], [1.819, 3.884, 8.2], [4.148, 8.184, 6.148], [5.887, 1.155, 8.799], [1.2, 8.951, 6.207], [4.926, 4.071, 6.045], [9.696, 1.158, 8.539], [5.078, 9.391, 5.558], [9.698, 5.019, 12.613], [5.215, 6.232, 13.917], [1.77, 10.483, 6.219], [5.759, 2.565, 8.008], [5.78, 9.77, 18.714], [3.347, 2.705, 23.839], [-0.653, 9.708, 22.25], [5.753, 7.912, 20.569], [4.555, 9.504, 15.831], [1.787, 7.974, 18.765], [6.013, 7.955, 22.736], [8.397, 7.98, 20.369], [3.35, 6.203, 23.838], [2.204, 0.955, 24.261], [9.644, 1.977, 15.598], [4.646, 7.953, 24.208], [3.219, 7.958, 20.244], [-0.651, 6.207, 22.25], [4.598, 9.707, 22.252], [2.669, 5.64, 19.289], [-0.606, 4.454, 24.205], [7.123, 2.705, 22.447], [7.126, 6.205, 22.445], [4.63, 7.518, 16.358], [0.787, 1.609, 17.502], [2.697, 2.984, 19.176], [0.978, 4.237, 17.67], [4.364, 9.695, 20.135], [2.74, 7.566, 17.034], [8.44, 9.644, 18.481], [7.454, 4.455, 24.258], [9.622, 0.387, 17.024], [4.595, 2.706, 22.252], [2.205, 7.956, 24.26], [5.669, 2.35, 18.5], [0.463, 9.771, 18.61], [-0.656, 2.704, 22.248], [8.599, 2.704, 23.835], [2.203, 4.456, 24.263], [5.802, 0.969, 20.633], [4.645, 4.454, 24.208], [8.602, 9.704, 23.839], [7.499, 0.531, 16.77], [8.598, 6.204, 23.836], [-0.603, 0.956, 24.207], [4.547, 2.573, 20.132], [0.762, 4.455, 22.734], [1.875, 9.706, 22.448], [9.43, 2.722, 20.163], [4.598, 6.204, 22.251], [3.308, 0.935, 20.477], [0.179, 6.777, 18.442], [8.545, 4.441, 20.233], [7.456, 0.957, 24.263], [3.349, 9.705, 23.837], [6.012, 0.955, 22.737], [0.637, 4.266, 20.325], [9.464, 6.29, 19.971], [7.072, 0.893, 18.87], [5.291, 4.462, 20.462], [1.872, 2.706, 22.45], [1.876, 6.204, 22.448], [1.839, 0.877, 19.061], [4.645, 0.957, 24.21], [0.762, 0.954, 22.733], [4.434, 6.305, 20.111], [1.981, 2.62, 15.174], [7.124, 9.705, 22.454], [0.764, 7.955, 22.734], [0.493, 1.054, 20.539], [7.455, 7.952, 24.262], [-0.604, 7.956, 24.206], [6.011, 4.455, 22.734], [5.27, 6.679, 18.308], [9.62, 9.619, 20.191], [6.949, 8.015, 18.769], [5.986, 1.235, 14.75], [8.418, 0.893, 20.461], [6.334, 10.12, 15.507], [8.404, 1.349, 13.353], [4.239, 7.491, 14.297], [1.791, 0.222, 10.242], [-0.255, 9.595, 15.796], [8.478, 7.876, 12.402], [4.232, 2.777, 13.783], [0.594, 3.103, 16.111], [2.972, 9.814, 18.602], [-1.17, 7.258, 16.237], [8.08, 6.368, 18.422], [0.495, 8.021, 20.628], [8.65, 2.253, 18.357], [0.112, 7.065, 13.934], [1.904, 9.084, 14.281], [3.661, 9.564, 11.488], [6.774, 4.384, 17.489]]}, "run_times": ["melt and quench of 2 cells with the learned potential PET-MAD, 64 runs (163 atoms): 2,901 to 10,385 s each on 4 vCPUs (AMD EPYC, Intel Xeon).", "r²SCAN relaxation, 127 runs (163 atoms): 127 to 1,508 s each on 16 vCPUs (AMD EPYC, Intel Xeon).", "HSE06 single point, 4 runs (163 atoms): 476 to 915 s each on 16 vCPUs (AMD EPYC, Intel Xeon)."]}